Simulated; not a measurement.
{"formula": "CeHf7O16", "space_group": "P1", "property": "lattice thermal conductivity", "of": {"temperature_K": 300}, "method": {"name": "the phonons' Boltzmann equation with three-phonon, four-phonon and isotope scattering, and wave-like tunnelling between branches, on forces from r²SCAN", "program": "The DFT code, phono3py 4.13 and FourPhonon 1.3, with our own scripts for the force constants", "known_error": "In our test of r²SCAN near 300 K on 44 crystals that are bonded in three dimensions, it lay typically 13% above single crystals' measured values and 50% above polycrystals', and one in ten was off by a factor of 2."}, "notes": ["The conductivity is the ordered model's. Scattering by disorder is left out, so the disordered alloy's may be several times lower, above all where it mixes unlike masses.", "The conductivity is a mean over directions, for the perfect lattice as it is at 0 K, whether or not that survives to this temperature.", "The force constants were fitted to the forces in 296 randomly displaced supercells, with Born charges found by perturbation theory with r²SCAN.", "The strongest bonds set the cubic forces' share, which says little of a loosely held atom.", "The carriers' medians are weighted by the heat that each mode carries, and that of the free path needn't be the product of the other two. These medians follow whichever modes still carry the heat, so more scattering can raise them.", "Branches are counted from the lowest at each wavevector.", "The phonons' mesh has 343 wavevectors, and a listed mode's share of the heat is that of all its equivalent wavevectors together. The modes nearest Γ also stand for the longer waves that the mesh misses, so their shares, and those of the lowest frequencies, depend on the mesh.", "Tunnelling between branches is in the conductivity, and is left out of the shares of the heat and of the medians. Tunnelling isn't calculated again for any figure in grains, with one isotope or without four-phonon scattering.", "The grains' walls are taken to scatter every phonon.", "Wavevectors q are in the reciprocal axes of the conventional cell.", "The values leave out spin–orbit coupling.", "The remaining notes are on the crystal's structure and ground state.", "The gap in r²SCAN is typically 20 to 30% too narrow, by our tests.", "With spin–orbit coupling a gap in r²SCAN is usually too narrow, so it needn't be nearer the real one than the gap without."], "caution": "The crystal's structure or ground state is in some doubt; see the notes after the results.", "values": {"conductivity_W_per_m_K": 5.9, "conductivity_by_axis_W_per_m_K": {"a": 6.1, "b": 6.2, "c": 5.9}, "principal_conductivities_W_per_m_K": [5.4, 5.9, 6.5], "isotopically_pure_conductivity_W_per_m_K": 5.9, "conductivity_in_100_nm_grains_W_per_m_K": 3.8, "lattice_thermal_diffusivity_mm2_per_s": 2.1, "isochoric_heat_capacity_MJ_per_m3_K": 2.77, "heat_carriers": {"median_free_path_nm": 54, "median_speed_km_per_s": 2.9, "median_lifetime_ps": 17, "percent_of_heat_capacity_that_carries_half_the_heat": 0.49}, "frequency_below_which_heat_is_carried_cm-1": {"50%": 53, "90%": 158}, "percent_of_heat_by_frequency_cm-1": {"0 to 25": 2, "25 to 50": 46, "50 to 75": 22, "75 to 100": 8, "100 to 125": 3, "125 to 150": 6, "150 to 175": 4, "175 to 200": 1, "200 to 225": 1, "225 to 250": 1, "over 250": 5}, "percent_of_heat_by_branch": {"1": 25, "2": 34, "3": 17, "4": 2, "5": 0, "6": 1, "7 to 72": 21}, "modes_that_carry_the_most_heat": [{"branch": 2, "at": "q = (1/7, 0, 0)", "equivalent_wavevectors": 2, "frequency_cm-1": 28, "speed_km_per_s": 3.4, "lifetime_ps": 87, "percent_of_heat": 3.0}, {"branch": 2, "at": "q = (0, 1/7, 0)", "equivalent_wavevectors": 2, "frequency_cm-1": 27, "speed_km_per_s": 3.6, "lifetime_ps": 78, "percent_of_heat": 3.0}, {"branch": 2, "at": "q = (0, 1/7, 1/7)", "equivalent_wavevectors": 2, "frequency_cm-1": 27, "speed_km_per_s": 3.4, "lifetime_ps": 86, "percent_of_heat": 3.0}, {"branch": 2, "at": "q = (1/7, 0, 1/7)", "equivalent_wavevectors": 2, "frequency_cm-1": 29, "speed_km_per_s": 3.4, "lifetime_ps": 67, "percent_of_heat": 2.4}, {"branch": 3, "at": "q = (1/7, 1/7, 1/7)", "equivalent_wavevectors": 2, "frequency_cm-1": 59, "speed_km_per_s": 6.0, "lifetime_ps": 24, "percent_of_heat": 2.4}, {"branch": 1, "at": "q = (1/7, 0, 1/7)", "equivalent_wavevectors": 2, "frequency_cm-1": 25, "speed_km_per_s": 3.2, "lifetime_ps": 76, "percent_of_heat": 2.4}, {"branch": 1, "at": "q = (0, 1/7, 0)", "equivalent_wavevectors": 2, "frequency_cm-1": 26, "speed_km_per_s": 3.2, "lifetime_ps": 77, "percent_of_heat": 2.3}, {"branch": 1, "at": "q = (0, 1/7, 1/7)", "equivalent_wavevectors": 2, "frequency_cm-1": 25, "speed_km_per_s": 3.1, "lifetime_ps": 74, "percent_of_heat": 2.1}], "heat_capacity_weighted_anharmonic_linewidth_percent_of_frequency": 2.1, "cubic_forces_at_classical_thermal_displacements_percent_of_harmonic": 12, "four_phonon_percent_of_heat_carrying_phonons_scattering": 4, "tunnelling_percent_of_conductivity": 11}, "structure": {"cell": {"a": 7.175, "b": 7.263, "c": 7.323, "alpha": 60.39, "beta": 60.82, "gamma": 89.68}, "sites": [["Ce", "1a", 0.0023, 0.0022, -0.0019], ["Hf", "1a", 0.0262, 0.5426, 0.9484], ["Hf", "1a", 0.0468, 0.026, 0.4463], ["Hf", "1a", 0.4942, 0.0048, 0.5104], ["Hf", "1a", 0.5095, 0.4938, 0.0093], ["Hf", "1a", 0.522, 0.0413, 0.9453], ["Hf", "1a", 0.5367, 0.5188, 0.4494], ["Hf", "1a", 0.9918, 0.5157, 0.5098], ["O", "1a", 0.0025, 0.3403, 0.8346], ["O", "1a", 0.1247, 0.8931, 0.7357], ["O", "1a", 0.1734, 0.8742, 0.2228], ["O", "1a", 0.1776, 0.3576, 0.1166], ["O", "1a", 0.3072, 0.4824, 0.3537], ["O", "1a", 0.3712, 0.6757, 0.6178], ["O", "1a", 0.4018, 0.1703, 0.697], ["O", "1a", 0.4065, 0.116, 0.2439], ["O", "1a", 0.4896, 0.8112, 0.8515], ["O", "1a", 0.6162, 0.3974, 0.7494], ["O", "1a", 0.6561, 0.8439, 0.1289], ["O", "1a", 0.6726, 0.3887, 0.2016], ["O", "1a", 0.8153, 0.0088, 0.3499], ["O", "1a", 0.8731, 0.1701, 0.6353], ["O", "1a", 0.8761, 0.6771, 0.7083], ["O", "1a", 0.8963, 0.6036, 0.2544]], "relaxed_in": "r²SCAN", "starting_structure": "an ordered model of a disordered alloy, made by putting other elements into a structure from the Materials Project or the Crystallography Open Database and relaxing it with the learned potential PET-OMat"}, "ground_state": {"method": "r²SCAN", "program": "dft", "energy_above_hull_meV_per_atom": 44, "magnetic_order": "none"}, "notes_on_the_results": {"notes": ["The direction of the lowest principal value lies 3° from the normal to a and b.", "The conductivity would be 3% higher without four-phonon scattering, and unchanged in the relaxation-time approximation.", "Our own correction for the longest sound waves, which phono3py's mesh samples poorly, gives 16% of the conductivity.", "A separate calculation of its harmonic spectrum, by frozen waves, found no imaginary mode at its own wavevectors.", "The remaining notes are on the crystal's structure and ground state.", "The ground state's band edges weren't searched for again with spin–orbit coupling, so its gap with that may be too wide."]}, "run_times": {"this_property": ["Drawing of randomly displaced supercells: 7 s on 4 vCPUs (AMD EPYC).", "r²SCAN single point, 164 runs: from 32 s (96 atoms, 4 k-points) to 5.1 min (120 atoms, 9 k-points) on 16 vCPUs, summing to 3.0 h.", "r²SCAN single point, 136 runs: from 75 s (72 atoms, 4 k-points) to 2.5 min (96 atoms, 2 k-points) on 4 vCPUs (AMD EPYC), summing to 4.0 h.", "r²SCAN DFPT permittivity and Born charges with their ground state (24 atoms, 60 k-points, 96-point k-mesh for the field's response in a reduced basis): 8.1 min on 16 vCPUs (AMD EPYC).", "phono3py and FourPhonon, phonon Boltzmann transport with three-phonon scattering and randomly sampled four-phonon processes, after a fit of force constants to given forces (24 atoms, 343 three-phonon q-points): 87 min on 16 vCPUs (Intel Xeon).", "Together these used 89 vCPU-hours."]}}